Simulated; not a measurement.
{"formula": "AgBSe2", "space_group": "I-42d", "property": "point defect", "of": {"defect": "As on Se's site"}, "method": {"name": "r²SCAN supercell at one k-point, searched from several starting structures in PBEsol, corrected for its size, and set against HSE06's band edges", "program": "VASP 6.6.1, with our DFT code for the band edges and the permittivity, and pydefect 0.10.1 for the correction", "known_error": "Twenty-four acceptors' levels were 0.26 eV from measured ones on average, and mostly too deep; formation energies were 0.5 eV off for Schottky and Frenkel pairs, nearly all in halides, and a like calculation of neutral oxygen vacancies was 0.8 eV off."}, "notes": ["Charges from +3 to −1 were calculated, in a supercell of 48 atoms whose images lie 10.2 Å apart. There, at one mean-value k-point, away from Γ, VASP relaxed 15 defect structures with PBEsol, and then, with r²SCAN, the best at each charge that the defect held. A relaxation stops, often at its first step in the second functional, once it is predicted to gain under 4 meV more in the first or 8 meV in the second, and that gain is counted. One that runs out of steps may have up to 50 meV left. The size correction (after Kumagai and Oba) uses a static permittivity of 9.3 to 10.8 by axis.", "The remaining notes are on the crystal's structure and ground state.", "r²SCAN puts Cu's and Ag's filled d levels too high, so such a compound's gap is typically 0.6 to 1.1 eV too narrow, and can close."], "caution": "Some of these results are doubtful; see the notes after them.", "structure": {"cell": {"a": 5.79, "c": 9.119}, "sites": [["Ag", "4a", 0, 0, 0], ["B", "4b", 0, 0, 0.5], ["Se", "8d", 0.3302, 0.25, 0.125]], "relaxed_in": "r²SCAN", "starting_structure": "a calculated one from the Alexandria database"}, "values": {"host_band_gap_eV": 2.62, "stable_charges": [0, -1], "transition_levels": [{"charges": "0/-1", "above_valence_band_eV": 0.95, "below_conduction_band_eV": 1.67}], "formation_energy_with_fermi_level_at_valence_band_top_eV": {"+1": 1.47, "0": 1.35, "-1": 2.3}, "formation_energy_with_fermi_level_in_mid_gap_eV": 0.99, "growth_for_these_energies": {"favours_the_defect": "most", "chemical_potentials_from_elements_at_0_K_eV": {"As": -0.31, "Se": -0.11}, "in_equilibrium_with": ["the phases into which the crystal would decompose, in its place", "solid BSe from our own calculations", "solid BSe₂ from the Materials Project", "solid Ag₈BSe₆ (structure by analogy)", "solid Ag₃AsSe₃"]}, "unpaired_electrons": {"0": 1, "-1": 0}, "capture_of_a_carrier": {"charge_before": 0, "captures": "electron", "zero_phonon_line_eV": 1.67, "relaxation_energy_eV": 0.13, "mean_phonon_energy_meV": 43, "huang_rhys_factor": null, "classical_barrier_to_nonradiative_capture_eV": 4.62, "emission_peak_if_radiative_eV": 1.54, "emission_width_at_300_K_eV": 0.21}}, "ground_state": {"method": "r²SCAN", "program": "our DFT code", "energy_above_hull_meV_per_atom": 54, "magnetic_order": "none"}, "notes_on_the_results": {"notes": ["Aligned by the mean electrostatic potential, HSE06's valence-band top lies 0.35 eV below r²SCAN's, and its conduction-band bottom 0.13 eV above r²SCAN's, whose gap is 2.13 eV with the supercell's settings. Unless it is said below, a deep level stays put while those edges move, so its depth changes by that edge's shift.", "No positive state was found to be stable in the gap (though the crossing (+1/0) lies only 0.12 eV inside the valence band).", "At a charge of −1, it has 2 B at 2.06 Å and 2 Ag at 2.53 Å, where Se had 2 B at 2.09 Å and 2 Ag at 2.66 Å. At a charge of 0, with one unpaired electron and 33% of the atoms' spin on one As, it has 2 B at 2.08 Å and 2 Ag at 2.53 Å, where Se had 2 B at 2.09 Å and 2 Ag at 2.66 Å.", "These energies put the crystal 54 meV per atom above its competing phases of other formulas, so it is taken as level with them, which narrows the chemical potentials' range or fixes them.", "At a charge of 0 the defect can capture an electron from the conduction-band bottom, which frees 1.67 eV. The atoms then move, by 5.3 amu^½ Å in mass-weighted distance, and give 0.13 eV to phonons, so the emission peaks at 1.54 eV. Of that relaxation, 0.04 eV is the correction for the cell's size, mostly for the ions' polarisation beyond it. The motion and its forces are only those within the cell. By the forces that set off that motion, the phonons' mean energy is 43 meV, and so the Huang–Rhys factor is 3.0. That makes the band 0.17 eV wide at half its height in the cold, and 0.21 eV at 300 K. The two states' parabolas cross 4.6 eV up, which is the classical barrier to capture without light. Any error in HSE06's gap passes into these energies. Stiff modes rule the phonons' mean energy, and far softer ones the atoms' motion, so that Huang–Rhys factor can't be trusted. In our tests in GaN, this method's emission peaks were 0.15 to 0.9 eV too low.", "With the Fermi level less than 0.32 eV below the conduction-band bottom its energy is below zero, so it would form until it had pushed the Fermi level back. No growth is in equilibrium with so unstable a crystal. Its own atoms' chemical potentials are on average 0.05 eV higher than those that are used, and one element's may be many times that, which would shift the formation energies, but not the levels.", "At a charge of +1, where it isn't stable, the last carriers may be the band's own, which only so small a cell holds near the defect. Only the nearest neighbours are listed, so longer bonds may be left out. HSE06 often makes so wide a gap too narrow, by a few tenths of an eV or, in the widest, by over 2 eV, so levels may lie further from one edge or both than is given, and one just inside the true gap may be missed. The edges' error also passes into the formation energies of charged states, and of those with a shallow or localised carrier."]}, "run_times": {"this_property": ["Our DFT code, r²SCAN single point (8 atoms, 75 k-points): 8 s on 4 vCPUs (Intel Xeon Platinum 8488C).", "Our DFT code, HSE06 single point with band energies (8 atoms, 75 k-points, bands at 5 k-points): 72 s on 16 vCPUs (Intel Xeon).", "Our DFT code, r²SCAN single point with band energies (8 atoms, 5×5×5 k-mesh, bands at 4 k-points): 7 s on 4 vCPUs (Intel Xeon).", "Our DFT code, r²SCAN DFPT Γ-point phonons, permittivity and Born charges with their ground state (8 atoms, 5×5×5 k-mesh, further k-points of its own for the field's response): 32 s on 16 vCPUs (AMD EPYC).", "pydefect, finite-size charge corrections, 16 runs: 2 to 3 s each on 4 vCPUs (AMD EPYC), summing to 39 s.", "Its runs, timed or not, include those on the perfect crystal, and any on an element, but not those behind its hull of competing phases."]}}